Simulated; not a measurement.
{"formula": "C12H15Cl2CoN4O", "space_group": "P-1", "property": "refractive index and optical absorption", "method": {"name": "r²SCAN+rVV10 by independent particles, moved to HSE06's gap, without excitons, local fields, phonons or spin–orbit coupling", "program": "dft"}, "notes": ["The onsets rest on HSE06's gap, which is too narrow in such crystals, and leave out excitons, which lower a real edge and so take back much of that error, or reverse it. In our two tests, that gap lay 0.3 and 0.4 eV above the measured edge of absorption.", "Coordinates of k are in the reciprocal axes of the conventional cell.", "The remaining notes are on the crystal's structure and ground state.", "In a crystal of molecules, the gap in r²SCAN+rVV10 was typically 35 to 45% narrower than by G₀W₀ in our tests."], "caution": "Some of these results are doubtful; see the notes after them.", "structure": {"cell": {"a": 8.462, "b": 8.938, "c": 10.362, "alpha": 70.58, "beta": 74.73, "gamma": 74.41}, "sites": [["Co", "2i", 0.0585, 0.3429, 0.0897], ["C", "2i", 0.0635, 0.963, 0.7492], ["C", "2i", 0.0833, 0.6034, 0.6484], ["C", "2i", 0.1149, 0.764, 0.6374], ["C", "2i", 0.1586, 0.0563, 0.6375], ["C", "2i", 0.2132, 0.8508, 0.5223], ["C", "2i", 0.2379, 0.9976, 0.5233], ["C", "2i", 0.2994, 0.4916, 0.9108], ["C", "2i", 0.3617, 0.0976, 0.1581], ["C", "2i", 0.3639, 0.8593, 0.9592], ["C", "2i", 0.3923, 0.3389, 0.9859], ["C", "2i", 0.4352, 0.7095, 0.0385], ["C", "2i", 0.4664, 0.9579, 0.86], ["O", "2i", 0.4593, 0.3325, 0.6636], ["N", "2i", 0.0448, 0.8179, 0.7507], ["N", "2i", 0.0574, 0.4335, 0.235], ["N", "2i", 0.1412, 0.5117, 0.9482], ["N", "2i", 0.2926, 0.2427, 0.0846], ["H", "2i", 0.003, 0.001, 0.8421], ["H", "2i", 0.0562, 0.6031, 0.5509], ["H", "2i", 0.0425, 0.5568, 0.1936], ["H", "2i", 0.1685, 0.3932, 0.2711], ["H", "2i", 0.1943, 0.5087, 0.669], ["H", "2i", 0.1734, 0.1714, 0.6413], ["H", "2i", 0.2737, 0.7998, 0.4359], ["H", "2i", 0.2294, 0.8994, 0.9763], ["H", "2i", 0.2763, 0.0239, 0.2321], ["H", "2i", 0.3175, 0.0675, 0.4375], ["H", "2i", 0.3656, 0.5784, 0.8274], ["H", "2i", 0.3609, 0.6302, 0.1203], ["H", "2i", 0.417, 0.0784, 0.7995], ["H", "2i", 0.4356, 0.3449, 0.573], ["H", "2i", 0.4841, 0.5794, 0.3519], ["Cl", "2i", 0.0584, 0.2157, 0.9329], ["Cl", "2i", 0.3675, 0.3772, 0.3726]], "relaxed_in": "r²SCAN+rVV10", "starting_structure": "a measured one from the Crystallography Open Database"}, "values": {"refractive_index_at_long_wavelengths": 1.82, "electronic_permittivity": 3.31, "refractive_index_at_589_nm": 1.87, "refractive_index_at_589_nm_by_polarisation": {"at 22° from c": 1.75, "at 38° from b": 1.92, "at 30° from a": 1.94}, "birefringence_at_long_wavelengths": 0.164, "birefringence_at_589_nm": 0.186, "abbe_number": 20, "onset_of_direct_absorption_at_1_per_μm_eV": 4.06, "onset_above_band_gap_eV": 0.01, "onset_of_direct_absorption_at_10_per_μm_eV": 4.12, "direct_absorption_at_589_nm_per_μm": 0, "efficiency_of_an_ideal_solar_cell_0.5_μm_thick_by_direct_absorption_percent": 0.0}, "ground_state": {"method": "r²SCAN+rVV10", "program": "dft", "energy_above_hull_meV_per_atom": 171, "magnetic_order": "none"}, "notes_on_the_results": {"notes": ["The shift to HSE06's gap, of 1.26 eV, is probably set by d or f levels. It would then be false for the other transitions, and this spectrum far from the real one.", "Every transition is moved up by 1.26 eV, which makes the least direct gap 4.06 eV, as in HSE06. That is also its band gap, to within 0.02 eV.", "The transition across r²SCAN+rVV10's least direct gap, at a point near k = (0.16, 0.35, 0.07), is weak: its Kane energy 2|p|²/m is 0.18 eV, as a mean over polarisations. That is summed over the 2 transitions within about 0.03 eV of the lowest. The first transition at that point whose mean Kane energy is 1 eV or more lies 1.75 eV higher. But absorption is strong just above that gap, so the transition across the least direct gap doesn't describe the edge.", "Some polarisation reaches 1 per μm at 4.06 eV, and at 4.19 eV all of them do, a spread of 0.13 eV. The first polarisation lies at 28° from a and the last at 27° from c, 90° apart.", "Up to 11 eV, the mean ε₂, smoothed by 0.1 eV, has peaks of 1.8 at 4.3 eV, 3.0 at 5.2 eV and 4.8 at 6.5 eV.", "If this gap lies between the filled and the empty d levels of Co, HSE06 may overstate it, since in pyrite it sets such levels over 1 eV farther apart than GW does (Zhang and Jiang, 2021, Front. Chem. 9, 747972). The onsets would then be too high, and the index too low."], "on_the_method": {"known_error": "In our test on pyrite, in which so large a shift was set by d levels, this method put the edge of absorption over 1 eV too high."}}, "run_times": {"this_property": ["HSE06 single point with band energies (70 atoms, 18 k-points, bands at 8 k-points): 95 s on 32 vCPUs (Intel Xeon).", "r²SCAN+rVV10 single point with independent-particle optics (70 atoms, 36 k-points, 299 bands, k·p interpolation between the k-points): 56 s on 16 vCPUs (AMD EPYC).", "r²SCAN+rVV10 single point with independent-particle optics (70 atoms, 36 k-points, 1 k-point for the optics, 108 empty bands): 57 s on 16 vCPUs (Intel Xeon).", "Together these used 81 vCPU-minutes."]}}